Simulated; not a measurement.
{"formula": "CeCmCl5", "space_group": "P2_1/m", "property": "magnetic ground state among collinear orders", "method": {"name": "r²SCAN+U (U = 1 eV on Ce)", "program": "dft", "known_error": "On oxides and halides of Ce and uranium we have tested it on only two measured magnets, which are too few to give its error."}, "notes": ["The moments are spins alone, and a site's is that within a sphere whose radius is about 0.4 of its atom's shortest bond.", "The values with spin–orbit coupling rest on a further run, with no atom moved and the spins started along c. All the others leave it out. A small change in Ce's spin doesn't show that the coupling matters little.", "Nearly all the compounds of Cm from which the hull is built are copies of like elements' compounds, so a missing competing phase is likelier than usual.", "In our tests on UO₂, CeO₂ and CeF₃, the gap in r²SCAN+U was about 1 to 3 eV too narrow (against the measured gaps in Chen and Kaltsoyannis, J. Phys. Chem. C 126, 11426, 2022; Lukens et al., Chemical Science, 2023; and Itoh et al., Journal of Luminescence, 2009)."], "caution": "Some of these results are doubtful; see the notes after them.", "values": {"magnetic_order": "antiferromagnetic", "kind_of_order_is_decided_in_this_method": true, "net_moment_μB_per_formula_unit": 0.0, "site_moments_μB": {"Ce": [1.25, -1.25], "Cm": [6.85, -6.85]}, "with_spin_orbit": {"sizes_of_spin_moments_μB": {"Ce": 1.23, "Cm": 6.68}}, "without_it_on_the_same_k_points": {"sizes_of_spin_moments_μB": {"Ce": 1.25, "Cm": 6.85}}, "list_of_orders": [{"order": "spins opposed in none of the Cm–Cm pairs at 4.08 Å, all at 4.64 Å, none at 7.33 Å and none of the Ce–Ce pairs at 4.76 Å", "energy_meV_per_magnetic_atom": -2.1}, {"order": "the ground state's order (spins opposed in none of the Cm–Cm pairs at 4.08 Å, all at 4.64 Å, none at 7.33 Å and all of the Ce–Ce pairs at 4.76 Å)", "energy_meV_per_magnetic_atom": -1.9}, {"order": "spins opposed in none of the Cm–Cm pairs at 4.08 Å, all at 4.64 Å, all at 7.33 Å and none of the Ce–Ce pairs at 4.76 Å", "energy_meV_per_magnetic_atom": -1.7}, {"order": "parallel spins", "energy_meV_per_magnetic_atom": 0}, {"order": "spins opposed in all of the Cm–Cm pairs at 4.08 Å, half at 4.64 Å, none at 7.33 Å and half of the Ce–Ce pairs at 4.76 Å", "energy_meV_per_magnetic_atom": 12.7}, {"order": "Ce opposed to Cm", "energy_meV_per_magnetic_atom": 24}]}, "structure": {"cell": {"a": 7.335, "b": 4.085, "c": 12.664, "beta": 91.47}, "sites": [["Ce", "2e", 0.0623, 0.25, 0.3349], ["Cm", "2e", 0.5741, 0.25, 0.8423], ["Cl", "2e", 0.1525, 0.25, 0.5675], ["Cl", "2e", 0.3182, 0.25, 0.0134], ["Cl", "2e", 0.6554, 0.25, 0.6281], ["Cl", "2e", 0.6668, 0.25, 0.2242], ["Cl", "2e", 0.9526, 0.25, 0.829]], "relaxed_in": "r²SCAN+U (U = 1 eV on Ce)", "starting_structure": "a guess, made by putting other elements into another crystal's structure, with its cell estimated from like compounds, by learned potentials and a fit to DFT's volumes"}, "ground_state": {"method": "r²SCAN+U", "program": "dft", "energy_above_hull_meV_per_atom": 10}, "notes_on_the_results": {"notes": ["By their coarse meshes of k-points, the list's energies can be several meV off.", "Cm spins are parallel out to 4.08 Å, and opposed in all of the Cm–Cm pairs at 4.64 Å. Ce spins are parallel out to 4.08 Å, and opposed in all of the Ce–Ce pairs at 4.76 Å. The spins form alternating (102) layers, 2.2 to 2.5 Å apart.", "This is the lowest state found from 26 collinear starts. The list's distances and energies, per Ce or Cm atom, are from rougher runs with fewer k-points, on the structure relaxed from parallel spins. With the full k-points, and relaxed only where that promised a gain, this state lies 1.9 meV per Ce or Cm atom below parallel spins. Relaxing this order promised next to no gain, so its structure is the one to which the parallel start relaxed. The order that is lowest in the list has no final run to set against this one, so the pattern of the opposed spins is in doubt. The list leaves out further states, from −1.5 up.", "The electrons with a U may settle in several states, and this is the lowest that a search found in this cell. The moment on Ce is the spin alone, without the orbital moment, which opposes the spin and is usually larger. A run that starts from free atoms' orbitals, with high parallel spins, ends instead in a metal. Before DFT's relaxation, which may have begun from a structure that a learned potential had relaxed, that lies 18 meV per atom above the lowest state that a search of the orbitals finds."]}}